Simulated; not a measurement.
{"formula": "SrC2O2N2", "space_group": "R3c", "property": "effective masses", "method": {"name": "r²SCAN without spin–orbit coupling or phonons, as the bare bands' conductivity masses, averaged over each edge's carriers at 300 K", "program": "The DFT code and BoltzTraP2 26.3.1"}, "notes": ["A carrier's mass is the harmonic mean over directions.", "The distance to the next band is the least at one k-point, among the states within 0.1 eV of the edge.", "Values are capped at 50 mₑ. A heavier mass is only rough, and the interpolation's noise can make it far too light.", "Coordinates of k are in the reciprocal axes of the conventional cell.", "The remaining notes are on the crystal's structure and ground state.", "The gap in r²SCAN is typically 20 to 30% too narrow, by our tests."], "caution": "Some of these results are doubtful; see the notes after them.", "structure": {"cell": {"a": 11.913, "c": 12.558}, "sites": [["Sr", "18b", 0.0049, 0.3574, 0], ["C", "18b", 0.1204, 0.022, 0.1416], ["C", "18b", 0.1263, 0.0423, 0.8811], ["O", "18b", 0.141, 0.4277, 0.8132], ["O", "18b", 0.1703, 0.4175, 0.5421], ["N", "18b", 0.0231, 0.1247, 0.6406], ["N", "18b", 0.0441, 0.1306, 0.3827]], "relaxed_in": "r²SCAN", "starting_structure": "a measured one from the Crystallography Open Database"}, "values": {"electron_mass_mₑ": 3.3, "electron_masses_by_direction_mₑ": {"in the ab plane": 12, "along c": 1.4}, "electron_density_of_states_mass_mₑ": 7.3, "effective_density_of_conduction_states_at_300_K_per_cm3": 5e+20, "conduction_bottom_at": "zone-boundary point k = (0.5, 0.5, 0)", "distance_to_the_next_conduction_band_eV": 0.0, "hole_mass_mₑ": 4.3, "hole_masses_by_direction_mₑ": {"in the ab plane": "over 50", "along c": 1.5}, "hole_density_of_states_mass_mₑ": 14, "effective_density_of_valence_states_at_300_K_per_cm3": 1.3e+21, "valence_top_at": "Γ", "distance_to_the_next_valence_band_eV": 0.0}, "ground_state": {"method": "r²SCAN", "program": "dft", "energy_above_hull_meV_per_atom": 0, "magnetic_order": "none"}, "notes_on_the_results": {"notes": ["Holes, whose edge lies at Γ: 120 mₑ in the ab plane and 1.46 along c, with a harmonic mean of 4.26. Their density-of-states mass, with all bands and valleys, is 14.2 mₑ. Two bands meet at the edge."], "on_the_method": {"known_error": "We have no test on bands as narrow as its electrons' and holes', whose masses depend strongly on the functional, and whose real carriers often hop as small polarons."}}, "run_times": {"this_property": ["r²SCAN single point with band energies, 5 runs (42 atoms, 3×3×3 k-mesh): from 15 s (bands at 19 k-points) to 2.8 min (bands at 320 k-points) on 16 vCPUs, summing to 8.0 min.", "r²SCAN single point with band energies (42 atoms, 3×3×3 k-mesh, bands at 1 k-point): 22 s on 4 vCPUs (Intel Xeon).", "BoltzTraP2, band interpolation and Boltzmann transport (42 atoms, 8 bands, 271 irreducible k-points): 3 s on 4 vCPUs (AMD EPYC).", "Together these used 2.1 vCPU-hours."]}}